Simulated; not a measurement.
{"formula": "Li3CuB3O7", "space_group": "P-1", "property": "relaxed structure and formation energy", "method": {"name": "r²SCAN", "program": "dft", "known_error": "On oxides and halides in our tests, it missed measured formation enthalpies by 0.07 eV per atom and volumes by 1% on average. Its competing phases and elements may have used one too. Put on one zero, their energies agreed within 0.13 meV per atom in nine of ten, but about one magnetic run in fifty ended in another state."}, "notes": ["A learned potential took the relaxation's first steps, and DFT finished it. No distortion of lower symmetry was looked for, except any that an order of spins or orbitals brings, so the crystal may be unstable against one.", "The hull is built from a list of measured and predicted phases of these elements, in the same method. Most of those were relaxed by a learned potential and then loosely by DFT, which in a few left the potential's cell as it was.", "In our tests the cohesive energies of 22 transition metals missed by 0.4 eV per atom on average, and a compound carries its elements' errors in proportion.", "A label such as Li1 counts that element's sites, in the structure's order.", "The formation energy is relative to bcc Li, fcc Cu, α-rhombohedral B and O₂ molecules.", "Our list of phases has no other structure of this formula, so none was compared.", "Its gap is called direct or indirect in the zone of the magnetic cell, which is twice as large as the crystal's primitive cell and folds its bands.", "r²SCAN can choose the wrong magnetic order, or give one to a crystal that really has none."], "caution": "Some of these results are doubtful; see the notes after them.", "values": {"formation_energy_eV_per_atom": -2.276, "energy_above_hull_meV_per_atom": 30, "cohesive_energy_eV_per_atom": 5.64, "band_gap_eV": 2.07, "gap_is_direct": false, "least_direct_gap_eV": 2.09, "density_g_per_cm3": 2.81, "volume_Å3_per_atom": 9.66, "magnetic_order": "antiferromagnetic", "kind_of_order_is_decided_in_this_method": true, "net_moment_μB_per_formula_unit": 0.0, "dimensions_of_bonding": 3, "is_polar": false, "nearest_neighbours_Å": {"B–O": 1.34, "Cu–O": 1.91, "Li–O": 1.94}, "neighbours": {"Li1": "5 O (4 at 1.94 to 2.06 and 1 at 2.76 Å), 1 Cu at 2.69 Å and 1 Li at 2.77 Å", "Li2": "5 O at 1.97 to 2.20 Å", "Li3": "5 O (4 at 1.94 to 2.03 and 1 at 2.40 Å) [distorted LiO₅ trigonal bipyramid]", "Cu": "5 O (1 at 1.91, 3 at 1.92 and 1 at 2.73 Å) and 1 Li at 2.69 Å [CuO₄ square, angles 79 to 95°; 1 more O at 2.87 Å]", "B1, B2 and B3": "3 O at 1.34 to 1.44 Å", "O1 and O7": "1 B at 1.34 to 1.35 Å and 4 Li at 1.94 to 2.13 Å", "O2 and O4": "2 B at 1.38 to 1.44 Å (126 to 128° apart) and 1 Li at 1.97 to 2.20 Å", "O3": "1 B at 1.36 Å, 2 Cu at 1.92 and 2.73 Å and 2 Li at 1.98 and 2.76 Å", "O5": "1 B at 1.34 Å and 2 Cu at 1.91 and 1.92 Å", "O6": "1 B at 1.37 Å, 1 Cu at 1.92 Å and 3 Li (1 at 2.05, 1 at 2.06 and 1 at 2.40 Å)"}, "shortest_distances_of_other_pairs_Å": {"Li–B": 2.41, "Li–Li": 2.6, "Cu–B": 2.88, "Cu–Cu": 2.97}, "lowest_mixture_of_other_formulas": [{"formula": "LiBO2", "space_group": "I-42d", "share_of_atoms": 0.857, "formation_energy_eV_per_atom": -2.562, "structure_is_from": "the Materials Project"}, {"formula": "CuO", "space_group": "C2/c", "share_of_atoms": 0.143, "formation_energy_eV_per_atom": -0.771, "structure_is_from": "the Materials Project"}], "energy_above_that_mixture_meV_per_atom": 30}, "structure": {"cell": {"a": 3.288, "b": 8.783, "c": 9.443, "alpha": 84.36, "beta": 88.37, "gamma": 85.82}, "sites": [["Li", "2i", 0.0158, 0.0901, 0.1377], ["Li", "2i", 0.0262, 0.7474, 0.457], ["Li", "2i", 0.4854, 0.9732, 0.3674], ["Cu", "2i", 0.4045, 0.3383, 0.0369], ["B", "2i", 0.0623, 0.2085, 0.8028], ["B", "2i", 0.2323, 0.4861, 0.7513], ["B", "2i", 0.4402, 0.7476, 0.6641], ["O", "2i", 0.0215, 0.9077, 0.2724], ["O", "2i", 0.0927, 0.3514, 0.7147], ["O", "2i", 0.1159, 0.1946, 0.9457], ["O", "2i", 0.2565, 0.608, 0.6485], ["O", "2i", 0.3446, 0.4983, 0.8851], ["O", "2i", 0.4859, 0.202, 0.2069], ["O", "2i", 0.4911, 0.167, 0.4592]], "relaxed_in": "r²SCAN", "before_relaxation": {"source": "a calculated one from the Materials Project", "space_group": "P-1", "cell": {"a": 3.423, "b": 8.864, "c": 9.587, "alpha": 84.02, "beta": 89.63, "gamma": 86.58}, "sites": [["Li", "2i", 0.0037, 0.0935, 0.1391], ["Li", "2i", 0.025, 0.7442, 0.458], ["Li", "2i", 0.4886, 0.9711, 0.3654], ["Cu", "2i", 0.3899, 0.3352, 0.039], ["B", "2i", 0.0594, 0.2101, 0.8034], ["B", "2i", 0.2385, 0.4864, 0.7548], ["B", "2i", 0.4485, 0.7464, 0.6635], ["O", "2i", 0.0172, 0.9058, 0.2735], ["O", "2i", 0.0956, 0.3533, 0.7175], ["O", "2i", 0.1023, 0.1942, 0.946], ["O", "2i", 0.2703, 0.6063, 0.6509], ["O", "2i", 0.3489, 0.4988, 0.8889], ["O", "2i", 0.4803, 0.2001, 0.2093], ["O", "2i", 0.486, 0.1698, 0.4601]]}}, "notes_on_the_results": {"notes": ["Through its 5 O, Li1 shares edges with 3 Li, 2 Cu and 1 B, and corners with 3 Li (Li–O–Li 106 to 166°), 2 Cu and 3 B. Through its 5 O, Li2 shares edges with 2 Li and 2 B, and corners with 5 Li (Li–O–Li 110 to 166°) and 3 B. Through its 5 O, Li3 shares edges with 5 Li and 1 B, and corners with 4 Li (Li–O–Li 112 to 127°), 1 Cu and 3 B. Through its 5 O, Cu shares edges with 2 Li and 1 Cu, and corners with 3 Li, 2 Cu (Cu–O–Cu 88°) and 5 B. Through its 3 O, B1 shares edges with 2 Li, and corners with 3 Li, 2 Cu and 1 B (B–O–B 128°). Through its 3 O, B2 shares corners with 2 Li, 2 Cu and 2 B (B–O–B 126 to 128°). Through its 3 O, B3 shares edges with 2 Li, and corners with 4 Li, 1 Cu and 1 B (B–O–B 126°).", "The relaxed crystal is itself among the listed phases, one from the Materials Project, and the Materials Project or the COD lists a sample in its space group.", "Without a U, the gap in r²SCAN of a compound with moments on an open d shell can be several times too narrow."]}, "run_times": {"relaxation_and_ground_state": ["The learned potential PET-MAD, first guess at the structure, which DFT may not use (28 atoms): 22 s on 4 vCPUs (AMD EPYC).", "r²SCAN single point, 25 runs (spin-polarised): from 6 s (28 atoms, 24 k-points, light settings) to 53 s (56 atoms, 80 k-points) on 16 vCPUs (AMD EPYC), summing to 5.9 min.", "r²SCAN single point (28 atoms, 24 k-points, light settings): 6 s on 4 vCPUs (AMD EPYC).", "r²SCAN relaxation, 2 runs (spin-polarised): 26 s (28 atoms, 40 k-points, 7 steps) and 31 s (56 atoms, 24 k-points, 5 steps) on 16 vCPUs (AMD EPYC).", "r²SCAN single point with band energies, 2 runs (56 atoms, 80 k-points, spin-polarised): 81 s (bands at 61 k-points) and 1.7 min (bands at 85 k-points) on 16 vCPUs (AMD EPYC).", "Together these used 2.7 vCPU-hours."]}}